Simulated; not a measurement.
{"formula": "BaAg2MnV2O8", "space_group": "P-3", "property": "band gap", "method": {"name": "HSE06, without phonons or spin–orbit coupling", "program": "dft", "known_error": "In our tests on 44 magnetic insulators of 3d metals, HSE06 missed the measured gap, mostly an edge of absorption, by 0.7 eV on average, and was usually too wide."}, "notes": ["The least direct gap is taken within one spin.", "Excitations within a partly filled d shell can absorb light far below this gap.", "The remaining notes are on the crystal's structure and ground state.", "r²SCAN+U can choose the wrong magnetic order, or give one to a crystal that really has none."], "caution": "The crystal's structure or ground state is in some doubt; see the notes after the results.", "structure": {"cell": {"a": 5.556, "c": 7.291}, "sites": [["Ag", "2d", "1/3", "2/3", 0.318], ["Ba", "1a", 0, 0, 0], ["Mn", "1b", 0, 0, 0.5], ["V", "2d", "1/3", "2/3", 0.7547], ["O", "2d", "1/3", "2/3", 0.9846], ["O", "6g", 0.0865, 0.3365, 0.6822]], "relaxed_in": "r²SCAN+U (U = 1.7 eV on Mn and 1 eV on V)", "starting_structure": "a measured one from the Crystallography Open Database"}, "values": {"band_gap_eV": 3.48, "gap_type": "indirect", "valence_top_at": "L", "conduction_bottom_at": "Γ", "least_direct_gap_eV": 3.58, "least_direct_gap_at": "L", "sizes_of_the_largest_moments_within_atomic_spheres_μB": {"Mn": 4.2}}, "ground_state": {"method": "r²SCAN+U", "program": "dft", "energy_above_hull_meV_per_atom": 8, "band_gap_eV": 2.56, "magnetic_order": "ferromagnetic", "kind_of_order_is_decided_in_this_method": false}, "notes_on_the_results": {"notes": ["Both edges belong to the majority spin.", "The remaining notes are on the crystal's structure and ground state.", "The magnetic order is undecided, since the lowest states are too close to rank with confidence.", "The gap depends on the order: in r²SCAN+U and on the same k-points, another state, with opposed spins and no net moment, has a gap that is 0.06 eV wider."]}, "run_times": {"this_property": ["HSE06 single point with band energies (14 atoms, 36 k-points, bands at 1 k-point, spin-polarised): 96 s on 16 vCPUs (AMD EPYC)."]}}